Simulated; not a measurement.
{"formula": "C7H4N3OTl", "space_group": "P-1", "property": "one free layer's structure and bands, and the energy to peel it off the crystal", "method": {"name": "r²SCAN+rVV10, with HSE06 for the gap that is marked so", "program": "dft", "known_error": "In our tests its exfoliation energies lay within the wide scatter of measurements for three crystals and 35% under the one measurement for a fourth, the gaps of 11 monolayers were on average a fifth narrower than tunnelling spectra give on a substrate (which itself narrows them), and the ionisation energies of three dichalcogenides were within 0.15 eV of the usual values on a substrate, so that with the narrow gaps their affinities came out 0.4 to 0.6 eV too large, while wide-gap BN's ionisation energy was 1.5 eV too small. Those tests were all without HSE06."}, "notes": ["Energies are for each Å² that the layer has in the crystal.", "Here k is in the reciprocal vectors of the layer's cell.", "The layer's other figures leave out spin–orbit coupling.", "The shortest contact between the crystal's layers is H–H.", "The layer was relaxed with about 14 Å of vacuum between its images, keeping its symmetry, and wasn't tested for distortions or unstable vibrations. Its cell is converged to about 0.3% by its stress, with any steps made between relaxations in fixed cells.", "The space group and the ground state are the bulk crystal's, as are the sizes of the errors in the later notes, though their warnings about the method hold for the layer too.", "The remaining notes are on the crystal's structure and ground state.", "The gap in r²SCAN+rVV10 is typically 20 to 30% too narrow, by our tests."], "caution": "Some of these results are doubtful; see the notes after them.", "structure": {"free_layer": {"layer_group_in_its_standard_setting": "p-1", "cell": {"a": 3.641, "b": 9.204, "gamma": 101.16}, "columns": ["element", "x", "y", "height_Å"], "atoms": [["Tl", 0.3816, 0.8936, -1.469], ["Tl", 0.6184, 0.1064, 1.469], ["C", 0.6803, 0.5722, -4.89], ["C", 0.4938, 0.4401, -4.342], ["C", 0.845, 0.6854, -4.043], ["C", 0.0738, 0.173, -3.162], ["C", 0.4748, 0.4238, -2.953], ["C", 0.276, 0.2874, -2.337], ["C", 0.6534, 0.5439, -2.179], ["C", 0.3466, 0.4561, 2.179], ["C", 0.724, 0.7126, 2.337], ["C", 0.5252, 0.5762, 2.953], ["C", 0.9262, 0.827, 3.162], ["C", 0.155, 0.3146, 4.043], ["C", 0.5062, 0.5599, 4.342], ["C", 0.3197, 0.4278, 4.89], ["O", 0.1019, 0.1411, -0.581], ["O", 0.8981, 0.8589, 0.581], ["N", 0.9024, 0.0794, -3.812], ["N", 0.8323, 0.6706, -2.711], ["N", 0.2797, 0.2688, -1.033], ["N", 0.7203, 0.7312, 1.033], ["N", 0.1677, 0.3294, 2.711], ["N", 0.0976, 0.9206, 3.812], ["H", 0.6973, 0.5877, -5.963], ["H", 0.3618, 0.3497, -4.98], ["H", 0.9896, 0.7915, -4.425], ["H", 0.6484, 0.5378, -1.095], ["H", 0.3516, 0.4622, 1.095], ["H", 0.0105, 0.2085, 4.425], ["H", 0.6382, 0.6503, 4.98], ["H", 0.3027, 0.4123, 5.963]], "relaxed_in": "r²SCAN+rVV10"}, "bulk_crystal": {"cell": {"a": 3.644, "b": 9.449, "c": 11.804, "alpha": 68.33, "beta": 87.68, "gamma": 79.98}, "sites": [["Tl", "2i", 0.1456, 0.45, 0.3653], ["C", "2i", 0.0368, 0.0442, 0.2408], ["C", "2i", 0.0692, 0.1288, 0.1168], ["C", "2i", 0.09, 0.7163, 0.9311], ["C", "2i", 0.1662, 0.8786, 0.6892], ["C", "2i", 0.2133, 0.8824, 0.2957], ["C", "2i", 0.2795, 0.6497, 0.8542], ["C", "2i", 0.4129, 0.8084, 0.2206], ["O", "2i", 0.3614, 0.6593, 0.4528], ["N", "2i", 0.1952, 0.804, 0.4132], ["N", "2i", 0.3187, 0.7299, 0.7354], ["N", "2i", 0.4207, 0.2548, 0.8378], ["H", "2i", 0.062, 0.6499, 0.0269], ["H", "2i", 0.2025, 0.9392, 0.5926], ["H", "2i", 0.2224, 0.0754, 0.0581], ["H", "2i", 0.4031, 0.5279, 0.8871]], "relaxed_in": "r²SCAN+rVV10", "starting_structure": "a measured one from the Crystallography Open Database"}}, "values": {"exfoliation_energy_meV_per_Å2": 16.1, "exfoliation_energy_meV_per_atom": 17, "layer_band_gap_eV": 1.89, "layer_gap_is_direct": false, "layer_least_direct_gap_eV": 2.16, "layer_valence_top_at": "Γ", "layer_conduction_bottom_at": "k = (0.5, −0.5)", "layer_band_gap_hse06_eV": 2.88, "layer_band_gap_with_spin_orbit_eV": 1.86, "layer_ionisation_energy_eV": 4.54, "layer_electron_affinity_eV": 2.65, "layer_magnetic_order": "none", "layer_thickness_between_outermost_nuclei_Å": 11.93, "layer_strain_when_freed_percent": {"least": -3.1, "greatest": 0.1}, "layer_spacing_in_the_crystal_Å": 10.97, "shortest_contact_between_layers_Å": 2.33}, "ground_state": {"method": "r²SCAN+rVV10", "program": "dft", "energy_above_hull_meV_per_atom": 366, "magnetic_order": "none"}, "notes_on_the_results": {"notes": ["The layer changes its shape when it's freed, with atoms moving by up to 0.7 Å.", "Where the edges lie is less sure than the gap, since other valleys may come close.", "In HSE06, by the DFT code, at the same positions and without spin–orbit coupling, the layer's gap is 2.88 eV, indirect by 0.19 eV. The crystal's gap in HSE06 is 2.90 eV.", "In the DFT code's r²SCAN+rVV10, the layer's gap is 1.86 eV with spin–orbit coupling and 1.89 eV without."]}, "run_times": {"this_property": ["r²SCAN+rVV10 single point, 9 runs (32 atoms): from 7 s (21 k-points, cell with vacuum) to 11 s (63 k-points) on 16 vCPUs (AMD EPYC), summing to 91 s.", "r²SCAN+rVV10 relaxation in a fixed cell, 8 runs (32 atoms): from 23 s (21 k-points, cell with vacuum, 8 steps) to 56 s (21 k-points, cell with vacuum, 23 steps) on 16 vCPUs (AMD EPYC), summing to 4.6 min.", "r²SCAN+rVV10 single point with band energies, 6 runs (32 atoms, 21 k-points, cell with vacuum): from 16 s (bands at 15 k-points) to 26 s (bands at 71 k-points) on 16 vCPUs (AMD EPYC), summing to 1.9 min.", "HSE06 single point with band energies (32 atoms, 10 k-points, bands at 3 k-points, cell with vacuum): 24 s on 32 vCPUs (AMD EPYC).", "HSE06 single point with band energies (32 atoms, 32 k-points, bands at 5 k-points): 43 s on 16 vCPUs (AMD EPYC).", "r²SCAN+rVV10+SOC single point with band energies (32 atoms, 12 k-points, bands at 13 k-points, cell with vacuum): 56 s on 16 vCPUs (AMD EPYC).", "Together these used 2.8 vCPU-hours."]}}